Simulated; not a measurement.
{"formula": "Y2In3Si2", "space_group": "C2/m", "property": "electric field gradients and quadrupole couplings", "method": {"name": "r²SCAN", "program": "dft", "known_error": "In our tests on 74 crystals, 83 quadrupole couplings of various elements lay typically 10% from the measured ones, and within 25% four times in five, though small ones can be far off."}, "notes": ["The gradients are for atoms at rest. Vzz is the tensor's principal value of largest size. A coupling is the size of eQVzz/h, for the isotope's tabulated quadrupole moment Q (Stone, IAEA, INDC(NDS)-0833, 2021). A site's number counts its element's sites in the structure's order.", "Spin–orbit coupling is left out, which can move the gradients at and beside In. In our tests it moved some heavy elements' by next to nothing, and Bi's in Bi₂Se₃ by over half."], "caution": "Some of these results are doubtful; see the notes after them.", "structure": {"cell": {"a": 10.644, "b": 4.254, "c": 7.012, "beta": 100.33}, "sites": [["Y", "4i", 0.3789, 0, 0.67], ["In", "2a", 0, 0, 0], ["In", "4i", 0.3055, 0, 0.1499], ["Si", "4i", 0.092, 0, 0.6177]], "relaxed_in": "r²SCAN", "starting_structure": "a calculated one from the Alexandria database"}, "values": {"sites": {"Y": {"Vzz_1e21_V_per_m2": 2.29, "asymmetry": 0.4}, "In1": {"Vzz_1e21_V_per_m2": 10.9, "asymmetry": 0.41, "Vzz_axis": "at 45° to its shortest bond (to Si)", "isotope": "115In", "quadrupole_coupling_size_MHz": 203, "highest_NQR_line_MHz": 33.4}, "In2": {"Vzz_1e21_V_per_m2": -5.22, "asymmetry": 0.08, "Vzz_axis": "at 89° to its shortest bond (to Si)", "isotope": "115In", "quadrupole_coupling_size_MHz": 97.5, "highest_NQR_line_MHz": 16.2}, "Si": {"Vzz_1e21_V_per_m2": 1.34, "asymmetry": 0.91}}}, "ground_state": {"method": "r²SCAN", "program": "dft", "energy_above_hull_meV_per_atom": 63, "magnetic_order": "none"}, "notes_on_the_results": {"notes": ["By Löwdin's projections, In1's p orbital along the axis of Vzz holds 0.52 electrons, and the two across it 0.70 each on average; In2's p orbital along the axis of Vzz holds 0.79 electrons, and the two across it 0.65 each on average. These counts move charge from anions to cations, so they compare only between sites with like neighbours, and to about 0.03 electron. In our tests an imbalance of under 0.2 electron followed the gradient poorly.", "At Y and Si, a coarser mesh of k-points may change the gradient by up to a quarter, or by 0.04 × 10²¹ V/m² where it is small.", "Where the asymmetry is near 1, Vzz's sign and axis say little."]}, "run_times": {"this_property": ["r²SCAN single point with electric field gradients, 2 runs (7 atoms): 12 s (1,350 k-points) and 25 s (2,916 k-points) on 16 vCPUs (AMD EPYC).", "r²SCAN single point (7 atoms, 576 k-points): 8 s on 16 vCPUs (AMD EPYC).", "Together these used 12 vCPU-minutes."]}}